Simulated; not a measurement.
{"formula": "CaAg(CO3)2", "space_group": "C2/c", "property": "altermagnetism and spin splitting", "method": {"name": "r²SCAN", "program": "dft", "known_error": "Its classing of a given order agreed with a second analysis for all 137 antiferromagnets in our tests, so it is as sure as the calculated order and structure."}, "notes": ["These values belong to the calculated collinear order, which may well not be the real one, and another order would have others.", "In the calculated order, spins are opposed in all of the Ag–Ag pairs at 3.91 Å and in none at 5.12 Å. The real crystal's pattern can be another.", "The remaining notes are on the crystal's structure and ground state.", "r²SCAN can choose the wrong magnetic order, or give one to a crystal that really has none."], "caution": "The crystal's structure or ground state is in some doubt; see the notes after the results.", "values": {"is_altermagnet": false, "largest_spin_moment_within_a_sphere_μB": 0.32}, "structure": {"cell": {"a": 7.992, "b": 10.203, "c": 6.332, "beta": 107.69}, "sites": [["Ag", "4e", 0, 0.1122, 0.25], ["Ca", "4e", 0, 0.5944, 0.25], ["C", "8f", 0.2464, 0.1504, 0.7335], ["O", "8f", 0.1263, 0.4089, 0.1277], ["O", "8f", 0.1287, 0.0783, 0.5974], ["O", "8f", 0.2335, 0.2751, 0.7286]], "relaxed_in": "r²SCAN", "starting_structure": "a calculated one from the Alexandria database"}, "ground_state": {"method": "r²SCAN", "program": "dft", "energy_above_hull_meV_per_atom": 35, "magnetic_order": "antiferromagnetic"}, "notes_on_the_results": {"notes": ["It isn't an altermagnet, since a translation takes one spin's atoms to the other's, which makes the two spins' bands the same at every k-point. None of the orders that were searched is one.", "The remaining notes are on the crystal's structure and ground state.", "Without a U, the gap in r²SCAN of a compound with moments on an open d shell can be several times too narrow."]}}